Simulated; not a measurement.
{"formula": "BaSr2Al2P4", "space_group": "C2/m", "property": "Bader charges", "method": {"name": "r²SCAN+rVV10, with Bader's analysis of the density", "program": "our DFT code", "known_error": "In our tests on over 100 crystals, our DFT code's and VASP's mean charges of an element differed by 0.01 e in the median, and by about 0.3 e at most, in perchlorates, where our DFT code's match a calculation with all the electrons."}, "notes": ["Sites are numbered by element in the order of the structure's list, and are given only where an element's atoms differ by 0.05 e or more.", "A Bader charge is not an oxidation state: in a salt it's usually smaller, and in an alloy it also counts how the atoms share the space.", "Our own script averages the atoms' charges, and gives any maximum of the density on a bond between two like atoms of a non-metal or metalloid to those atoms."], "caution": "The crystal's structure or ground state is in some doubt; see the notes after the results.", "structure": {"cell": {"a": 16.608, "b": 4.011, "c": 8.479, "beta": 119.95}, "sites": [["Ba", "2a", 0, 0, 0], ["Sr", "4i", 0.1148, 0, 0.6508], ["Al", "4i", 0.3286, 0, 0.6201], ["P", "4i", 0.2246, 0, 0.2893], ["P", "4i", 0.4813, 0, 0.689]], "relaxed_in": "r²SCAN+rVV10", "starting_structure": "a calculated one from the Alexandria database"}, "values": {"mean_charges_e": {"Ba": 1.34, "Sr": 1.45, "Al": 2.1, "P": -2.11}, "charges_of_unlike_sites_e": {"P1": -2.2, "P2": -2.02}, "mean_basin_volumes_Å3": {"Ba": 27.4, "Sr": 21.5, "Al": 6.7, "P": 40.0}}, "ground_state": {"method": "r²SCAN+rVV10", "program": "our DFT code", "energy_above_hull_meV_per_atom": 120, "magnetic_order": "none"}, "notes_on_the_results": {"notes": ["The remaining notes are on the crystal's structure and ground state.", "At its size, the gap in r²SCAN+rVV10 is typically 20 to 40% too narrow, by our tests, and can be under half the real one."]}, "run_times": {"this_property": ["Our DFT code, r²SCAN+rVV10 single point with Bader charges (9 atoms, 200 k-points): 9 s on 16 vCPUs (AMD EPYC)."]}}